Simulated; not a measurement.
{"material": "amorphous Sn₃₉Al₃₁Ga₃₀ oxide", "family": "amorphous oxide semiconductors", "design": {"base": "Sn", "second": "Ga", "second_percent": 30, "third": "Al", "third_percent": 31, "fourth": null, "fourth_percent": 0}, "nominal_atomic_percent": {"Al": 11.5, "Ga": 11.13, "O": 62.89, "Sn": 14.47}, "method": "One cell of this glass, which learned potentials quenched from the melt and DFT then relaxed. One cell's values scatter about the glass's. Springs kept the hot anions from pairing. So fast a quench leaves more disorder than a real glass has, and the composition may really crystallise or unmix. VASP then calculated the cells in r²SCAN+rVV10 at one k-point, without spin. A cell counts as relaxed if no force is over 0.15 eV/Å. A learned potential proposes how the ions follow a strain or a field, and directions in which it slides are pinned. That can leave one cell's modulus a fifth too high. The moduli are Voigt's averages, an upper bound. Neighbours are counted within 1.32 times the cation's usual distance to its three nearest anions, and their means are over the cations. The mean bond length averages each kind of bond's median. The formation energy is from the elements' crystals and molecules, whose runs had their own cutoff and k-meshes, with no correction. The electrons' responses are plain r²SCAN's. The spectrum is of independent electrons on a finer mesh, with the empty bands raised by HSE06's shift. Tauc's line is fitted where α is 30,000 to 200,000 per cm, and no gap is given where it ends well below the cells' lowest transitions. The index is at 633 nm, from ε∞ in a finite field, with that spectrum's dispersion.", "check_against_measurements": {"summary": "Against measurements on dense films and bulk glasses of oxides and oxynitrides, this method's mean error, and its root-mean-square error in a change, were: density 1% low and 5% (45 cases); Young's modulus 18% low and 21% (29 cases); index 1% high and 3% (34 cases); dielectric constant κ 3% low and 37% (76 cases); Tauc gap 13% low and 23% (31 cases, and 1 with no value). Over amorphous materials of all sorts, they were 1% high and 2% for 50 bond lengths, and 1% high and 13% for 53 coordination numbers. No formation energy or thermal conductivity was compared.", "properties": {"density": {"bar": "met", "least_change_taken_as_resolved": "12%"}, "Young's modulus": {"bar": "missed, with an error in a change of 21% (23% among films), against a bar of 11% and 64% for predicting no change", "least_change_taken_as_resolved": "26%"}, "refractive index": {"bar": "missed, with an error in a change of 4.1% among films, against a bar of 3.5% and 19% for predicting no change", "least_change_taken_as_resolved": "7%"}, "dielectric constant κ": {"bar": "missed, with an error in a change of 37% (45% among films), against a bar of 15% and 90% for predicting no change", "least_change_taken_as_resolved": "57%"}, "mean bond length": {"bar": "missed, with an error in a change of 2.7% among films, against a bar of 2% and 22% for predicting no change", "least_change_taken_as_resolved": "4%"}, "mean coordination number": {"bar": "missed, with an error in a change of 13% (15% among films), against a bar of 10% and 69% for predicting no change", "least_change_taken_as_resolved": "17%"}}}, "atoms_in_the_cell": {"Al": 11, "Ga": 11, "O": 61, "Sn": 14}, "density_g_per_cm3": 5.347, "youngs_modulus_gpa": 135.72, "mean_coordination": 5.167, "mean_bond_length_angstrom": 1.953, "formation_energy_ev_per_atom": -2.219, "static_dielectric_constant": 11.671, "refractive_index": 1.907, "bulk_modulus_gpa": 115.009, "shear_modulus_gpa": 52.067, "electronic_dielectric_constant": 3.519, "hse06_gap_between_levels_at_gamma_ev": 2.852, "failures": [], "structure_from_the_learned_potential": {"cubic_cell_side_angstrom": 10.492, "positions_angstrom": {"Al": [[6.295, 2.967, 2.588], [0.497, 6.745, 1.204], [2.638, 4.546, 0.244], [6.071, 9.036, 0.154], [0.749, 10.071, 9.381], [4.876, 5.863, 1.63], [1.668, 2.476, 8.076], [6.929, 3.455, 6.814], [4.145, 10.395, 2.893], [5.322, 6.082, 6.121], [1.499, 9.381, 1.745]], "Ga": [[9.525, 2.063, 7.963], [2.737, 4.593, 5.982], [10.172, 3.971, 6.13], [8.096, 6.411, 1.317], [5.113, 1.066, 0.484], [3.746, 3.175, 3.18], [7.587, 4.947, 4.193], [3.082, 7.561, 3.801], [9.001, 9.375, 1.375], [7.926, 1.277, 0.261], [3.943, 10.437, 8.166]], "O": [[6.425, 2.259, 1.023], [7.048, 7.96, 9.546], [6.35, 7.333, 5.427], [10.47, 7.736, 5.406], [1.76, 2.975, 9.97], [2.818, 9.213, 2.811], [8.572, 2.919, 6.608], [9.078, 0.939, 4.625], [2.461, 3.833, 1.928], [9.435, 9.999, 10.093], [8.933, 5.653, 5.264], [8.298, 8.512, 4.269], [2.384, 9.504, 8.579], [0.247, 8.577, 8.396], [5.112, 4.316, 2.535], [0.018, 3.775, 8.203], [0.957, 10.099, 5.763], [3.434, 6.2, 0.589], [9.42, 7.585, 0.489], [0.73, 2.456, 6.407], [7.19, 6.248, 2.99], [4.258, 4.027, 10.214], [8.41, 6.517, 7.89], [5.278, 6.106, 7.853], [4.697, 7.198, 2.874], [7.865, 3.445, 3.158], [6.579, 3.918, 8.488], [5.611, 9.886, 3.926], [5.216, 10.033, 6.946], [4.278, 1.369, 9.374], [3.917, 5.683, 5.198], [8.743, 2.413, 9.6], [1.511, 8.101, 0.52], [10.44, 9.181, 2.606], [3.52, 0.535, 4.499], [7.268, 8.57, 1.632], [2.832, 3.149, 4.766], [10.274, 3.813, 4.213], [2.873, 1.295, 7.185], [3.665, 1.523, 1.977], [2.363, 6.819, 8.024], [6.242, 6.148, 0.584], [9.769, 5.996, 2.332], [8.667, 0.732, 1.868], [0.476, 1.087, 8.504], [4.601, 8.797, 9.619], [2.918, 3.829, 7.663], [6.686, 0.13, 10.069], [6.49, 4.695, 5.661], [1.032, 1.369, 3.251], [8.487, 9.178, 7.025], [0.971, 5.387, 0.141], [5.0, 9.953, 1.38], [8.413, 5.153, 10.39], [1.435, 0.191, 0.545], [2.984, 8.158, 5.492], [5.48, 2.154, 3.908], [10.295, 2.895, 1.365], [1.637, 6.684, 2.961], [5.58, 2.333, 6.794], [1.032, 5.316, 5.893]], "Sn": [[6.444, 8.129, 3.498], [6.793, 5.906, 9.12], [5.256, 0.786, 5.456], [9.563, 2.198, 3.167], [1.694, 2.031, 1.343], [9.913, 9.652, 4.578], [8.296, 7.463, 6.072], [1.557, 8.257, 6.828], [1.924, 1.34, 5.285], [8.832, 8.413, 8.886], [10.036, 4.012, 10.157], [0.197, 5.899, 4.114], [4.641, 3.187, 8.518], [3.032, 7.649, 9.658]]}}, "structure_relaxed_by_dft": {"cubic_cell_side_angstrom": 10.475, "positions_angstrom": {"Al": [[6.298, 2.964, 2.576], [0.5, 6.728, 1.196], [2.636, 4.525, 0.243], [6.053, 9.012, 0.153], [0.751, 10.056, 9.37], [4.865, 5.854, 1.628], [1.668, 2.479, 8.073], [6.908, 3.46, 6.804], [4.135, 10.363, 2.894], [5.298, 6.108, 6.116], [1.516, 9.344, 1.742]], "Ga": [[9.518, 2.049, 7.924], [2.733, 4.609, 5.975], [10.151, 3.989, 6.136], [8.078, 6.411, 1.311], [5.114, 1.055, 0.499], [3.756, 3.159, 3.187], [7.551, 4.944, 4.192], [3.093, 7.511, 3.829], [8.992, 9.356, 1.377], [7.937, 1.251, 0.247], [3.951, 10.387, 8.166]], "O": [[6.436, 2.253, 1.017], [7.026, 7.946, 9.527], [6.34, 7.34, 5.418], [10.449, 7.729, 5.402], [1.781, 2.957, 9.951], [2.815, 9.184, 2.829], [8.55, 2.936, 6.588], [9.058, 0.938, 4.628], [2.465, 3.816, 1.926], [9.413, 10.008, 10.077], [8.912, 5.644, 5.256], [8.293, 8.505, 4.252], [2.367, 9.472, 8.556], [0.231, 8.567, 8.389], [5.116, 4.313, 2.528], [0.022, 3.774, 8.195], [0.95, 10.095, 5.767], [3.427, 6.179, 0.583], [9.415, 7.578, 0.475], [0.725, 2.456, 6.405], [7.172, 6.244, 2.983], [4.26, 4.012, 10.198], [8.387, 6.511, 7.871], [5.243, 6.139, 7.85], [4.697, 7.187, 2.863], [7.861, 3.443, 3.161], [6.549, 3.926, 8.47], [5.61, 9.878, 3.918], [5.222, 9.994, 6.928], [4.276, 1.346, 9.368], [3.894, 5.728, 5.164], [8.719, 2.411, 9.562], [1.521, 8.073, 0.513], [10.44, 9.155, 2.601], [3.526, 0.547, 4.496], [7.258, 8.554, 1.621], [2.83, 3.157, 4.771], [10.276, 3.809, 4.205], [2.881, 1.3, 7.186], [3.668, 1.505, 1.974], [2.326, 6.779, 8.002], [6.217, 6.161, 0.575], [9.749, 5.991, 2.321], [8.664, 0.732, 1.881], [0.488, 1.086, 8.499], [4.584, 8.789, 9.589], [2.918, 3.835, 7.653], [6.677, 0.113, 10.049], [6.446, 4.707, 5.666], [1.031, 1.361, 3.252], [8.454, 9.185, 7.014], [0.966, 5.363, 0.14], [4.991, 9.905, 1.386], [8.388, 5.147, 10.365], [1.439, 0.175, 0.546], [2.979, 8.19, 5.502], [5.479, 2.159, 3.902], [10.278, 2.88, 1.353], [1.638, 6.658, 2.957], [5.576, 2.321, 6.783], [1.029, 5.333, 5.888]], "Sn": [[6.439, 8.125, 3.487], [6.771, 5.896, 9.104], [5.264, 0.775, 5.448], [9.554, 2.199, 3.168], [1.695, 2.018, 1.341], [9.91, 9.644, 4.559], [8.288, 7.463, 6.059], [1.54, 8.248, 6.823], [1.927, 1.341, 5.289], [8.803, 8.414, 8.871], [10.0, 4.002, 10.14], [0.189, 5.882, 4.1], [4.624, 3.155, 8.507], [3.032, 7.609, 9.622]]}}, "run_times": ["melt and quench on the learned potential PET-MAD-S 1.6 (with VASP's single points, to correct its pressure), 6 runs (97 to 100 atoms): 1,834 to 3,491 s each on 16 vCPUs (AMD EPYC, Intel Xeon).", "r²SCAN+rVV10 relaxation in VASP, 6 runs (97 to 100 atoms): 470 to 1,840 s each on 16 vCPUs (AMD EPYC, Intel Xeon).", "r²SCAN response to a field in VASP, 4 runs (97 atoms): 855 to 2,217 s each on 16 vCPUs (AMD EPYC, Intel Xeon).", "r²SCAN+rVV10 force constants in VASP, 4 runs (97 atoms): 1,038 to 1,513 s each on 16 vCPUs (AMD EPYC, Intel Xeon).", "r²SCAN+rVV10 elastic constants in VASP, 6 runs (97 to 100 atoms): 1,390 to 3,727 s each on 16 vCPUs (AMD EPYC, Intel Xeon).", "HSE06 levels in VASP, 4 runs (97 atoms): 227 to 609 s each on 16 vCPUs (AMD EPYC, Intel Xeon).", "r²SCAN optical spectrum in VASP, 4 runs (97 atoms): 968 to 2,102 s each on 16 vCPUs (AMD EPYC, Intel Xeon)."]}